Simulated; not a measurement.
{"formula": "CoZrSbO6", "space_group": "P4_2nm", "property": "lattice thermal conductivity", "of": {"temperature_K": 600}, "method": {"name": "the phonons' Boltzmann equation with three-phonon, four-phonon and isotope scattering but none by spins, and wave-like tunnelling between branches, on forces from r²SCAN+U", "program": "The DFT code, phono3py 4.13 and FourPhonon 1.3, with our own scripts for the force constants", "known_error": "In our test of r²SCAN near 300 K on 7 crystals with such strongly damped phonons, it was typically a factor of 1.4 from the measured value, and mostly too low. None of those was a metal or a magnet, or held hydrogen."}, "notes": ["The crystal is taken as perfectly ordered, and any mixing of its elements on one kind of site, as in a solid solution, would usually lower the conductivity, and greatly if their masses differ widely.", "The conductivity is a mean over directions, for the perfect lattice as it is at 0 K, whether or not that survives to this temperature.", "The force constants were fitted to the forces in 40 randomly displaced supercells, with Born charges found by perturbation theory with PBEsol+U, on the crystal as relaxed in that, with a U of 3.32 eV on Co.", "The strongest bonds set the cubic forces' share, which says little of a loosely held atom.", "The carriers' medians are weighted by the heat that each mode carries, and that of the free path needn't be the product of the other two. These medians follow whichever modes still carry the heat, so more scattering can raise them.", "Branches are counted from the lowest at each wavevector.", "The phonons' mesh has 405 wavevectors, and a listed mode's share of the heat is that of all its equivalent wavevectors together. The modes nearest Γ also stand for the longer waves that the mesh misses, so their shares, and those of the lowest frequencies, depend on the mesh.", "Tunnelling between branches is in the conductivity, and is left out of the shares of the heat and of the medians.", "The heat capacity and the diffusivity too are the vibrations' alone.", "Wavevectors q are in the reciprocal axes of the conventional cell.", "The values leave out spin–orbit coupling.", "The remaining notes are on the crystal's structure and ground state.", "In our tests on oxides, the gap in r²SCAN with a U missed measured ones by 0.5 eV on average, and was about as often too wide as too narrow.", "r²SCAN+U can choose the wrong magnetic order, or give one to a crystal that really has none."], "caution": "Some of these results are doubtful; see the notes after them.", "values": {"conductivity_W_per_m_K": 4.3, "conductivity_by_axis_W_per_m_K": {"a": 4.2, "b": 4.2, "c": 4.4}, "isotopically_pure_conductivity_W_per_m_K": 4.3, "conductivity_in_100_nm_grains_W_per_m_K": 3.5, "conductivity_by_axis_within_one_100_nm_grain_W_per_m_K": {"a": 3.6, "b": 3.6, "c": 3.4}, "frequency_below_which_heat_is_carried_in_100_nm_grains_cm-1": {"50%": 92, "90%": 285}, "percent_of_heat_by_the_lowest_three_branches_in_100_nm_grains": 59, "lattice_thermal_diffusivity_mm2_per_s": 1.3, "isochoric_heat_capacity_MJ_per_m3_K": 3.31, "heat_carriers": {"median_free_path_nm": null, "median_speed_km_per_s": 3.6, "median_lifetime_ps": null, "percent_of_heat_capacity_that_carries_half_the_heat": null}, "frequency_below_which_heat_is_carried_cm-1": {"50%": 78, "90%": 256}, "percent_of_heat_by_frequency_cm-1": {"0 to 50": 20, "50 to 100": 45, "100 to 150": 14, "150 to 200": 5, "200 to 250": 5, "250 to 300": 3, "300 to 350": 2, "350 to 400": 1, "over 400": 5}, "percent_of_heat_by_branch": {"1": 26, "2": 18, "3": 23, "4": 5, "5": 5, "6": 2, "7 to 54": 22}, "modes_that_carry_the_most_heat": [{"branch": 3, "at": "q = (1/9, 0, 1/5)", "equivalent_wavevectors": 8, "frequency_cm-1": 79, "speed_km_per_s": 7.3, "lifetime_ps": null, "percent_of_heat": null}, {"branch": 1, "at": "q = (1/9, 0, 0)", "equivalent_wavevectors": 4, "frequency_cm-1": 31, "speed_km_per_s": 3.9, "lifetime_ps": null, "percent_of_heat": null}, {"branch": 3, "at": "q = (0, 0, 1/5)", "equivalent_wavevectors": 2, "frequency_cm-1": 58, "speed_km_per_s": 8.0, "lifetime_ps": null, "percent_of_heat": null}, {"branch": 3, "at": "q = (1/9, 0, 0)", "equivalent_wavevectors": 4, "frequency_cm-1": 52, "speed_km_per_s": 6.5, "lifetime_ps": null, "percent_of_heat": null}, {"branch": 1, "at": "q = (1/9, 0, 1/5)", "equivalent_wavevectors": 8, "frequency_cm-1": 39, "speed_km_per_s": 3.6, "lifetime_ps": null, "percent_of_heat": null}, {"branch": 2, "at": "q = (1/9, 1/9, 0)", "equivalent_wavevectors": 4, "frequency_cm-1": 44, "speed_km_per_s": 3.6, "lifetime_ps": null, "percent_of_heat": null}, {"branch": 2, "at": "q = (1/9, 0, 1/5)", "equivalent_wavevectors": 8, "frequency_cm-1": 51, "speed_km_per_s": 4.8, "lifetime_ps": null, "percent_of_heat": null}, {"branch": 2, "at": "q = (0, 0, 1/5)", "equivalent_wavevectors": 2, "frequency_cm-1": 28, "speed_km_per_s": 3.7, "lifetime_ps": null, "percent_of_heat": null}], "heat_capacity_weighted_anharmonic_linewidth_percent_of_frequency": 4.5, "cubic_forces_at_classical_thermal_displacements_percent_of_harmonic": 20, "four_phonon_percent_of_heat_carrying_phonons_scattering": 9, "tunnelling_percent_of_conductivity": 21}, "structure": {"cell": {"a": 4.704, "c": 9.405}, "sites": [["Co", "2a", 0, 0, 0], ["Zr", "2a", 0, 0, 0.3307], ["Sb", "2a", 0, 0, 0.6681], ["O", "4c", 0.1878, 0.1878, 0.832], ["O", "4c", 0.2008, 0.2008, 0.5089], ["O", "4c", 0.2029, 0.2029, 0.1654]], "relaxed_in": "r²SCAN+U (U = 2.3 eV on Co)", "starting_structure": "a calculated one from the Alexandria database"}, "ground_state": {"method": "r²SCAN+U", "program": "dft", "energy_above_hull_meV_per_atom": 79, "magnetic_order": "antiferromagnetic", "kind_of_order_is_decided_in_this_method": false}, "notes_on_the_results": {"notes": ["Those differ slightly, which adds to the error of any difference between the runs, and can by itself fail a check.", "The forces are those of the antiferromagnetic state that was calculated, at 0 K. Its spins or orbitals then have less symmetry than the crystal, so the fit averages the force constants over their domains, and misses the harmonic forces by 1.5%. Heat that the spins carry is left out, and so is their scattering of phonons. That scattering would lower the lattice's part, above all where the spins are disordered. In our test at 300 K, MnF₂, MnO and MnTe, and NiO and Fe₂O₃ with a U, came out at 0.7 to 1.4 times their measured conductivities, but Cr₂O₃ at 3.4 times.", "In a piezoelectric crystal single modes' lifetimes are sensitive to the dynamical quadrupoles, which are left out. So the listed modes have no lifetimes or shares of the heat, and only the speed is given for the carriers.", "The conductivity would be 8% higher without four-phonon scattering, and unchanged in the relaxation-time approximation.", "Our own correction for the longest sound waves, which phono3py's mesh samples poorly, gives 12% of the conductivity.", "The grains' walls are taken to scatter every phonon. The conductivity in grains includes 0.91 W/(m K) of tunnelling, which was calculated again with the walls' scattering added to the modes' widths. The values by axis within one grain include tunnelling.", "Tunnelling isn't calculated again for the mean values without four-phonon scattering and with one isotope of each element, but is held at 0.91 W/(m K).", "By the fitted force constants, the lowest optical mode at Γ is 86 cm⁻¹, moving the atoms mostly perpendicular to c, with 64% of its kinetic energy on Zr and 23% on Sb; and the lowest mode of the waves that double the cell, at Z, is 58 cm⁻¹, moving the atoms mostly perpendicular to c, with 44% of its kinetic energy on Zr, 28% on Sb, 14% on O and 14% on Co. A mode can be low because its atoms are heavy, so these shares needn't show which atom is held most loosely.", "At 600 K its phonons are strongly damped. Heat then also shifts their frequencies, which is left out, and can change the value by a third or more.", "A separate calculation of its harmonic spectrum, by frozen waves, found no imaginary mode at its own wavevectors.", "The remaining notes are on the crystal's structure and ground state.", "In r²SCAN+U, a start with all its Co switched from high to low spin relaxes to about 48 meV per switched Co above the ground state. A start with 1 of a cell's 2 Co atoms switched from high to low spin relaxes to about 79 meV per switched Co above the ground state. Any remaining spins were started parallel, so each figure includes whatever that costs against their best order. The balance between spin states depends strongly on the U, so the real crystal may be in another.", "A state with lower spins lies too close for these few starts to rule it out, so the kind of order isn't decided."]}, "run_times": {"this_property": ["Drawing of randomly displaced supercells: 2 s on 4 vCPUs (AMD EPYC).", "r²SCAN+U single point, 43 runs (spin-polarised): from 76 s (144 atoms, 4 k-points) to 10 min (180 atoms, 9 k-points) on 16 vCPUs, summing to 3.1 h.", "r²SCAN+U single point (108 atoms, 8 k-points, spin-polarised): 25 min on 16 vCPUs (Intel Xeon).", "PBEsol+U single point, 2 runs (36 atoms, 24 k-points, spin-polarised): 25 to 58 s each on 4 vCPUs.", "PBEsol+U single point (36 atoms, 90 k-points, spin-polarised): 42 s on 16 vCPUs (Intel Xeon).", "PBEsol+U search for the lowest filling of the orbitals (36 atoms, 12 k-points, spin-polarised, light settings): 5.5 min on 4 vCPUs (Intel Xeon).", "PBEsol+U relaxation (36 atoms, 24 k-points, spin-polarised, 6 steps): 36 s on 16 vCPUs (Intel Xeon).", "PBEsol+U single point with band energies, 2 runs (36 atoms, 90 k-points, spin-polarised): 59 s (bands at 22 k-points) and 94 s (bands at 67 k-points) on 16 vCPUs (Intel Xeon).", "PBEsol+U DFPT permittivity and Born charges with their ground state (36 atoms, 60 k-points, further k-points of its own for the field's response, spin-polarised): 4.4 min on 16 vCPUs (Intel Xeon).", "phono3py and FourPhonon, phonon Boltzmann transport with three-phonon scattering and randomly sampled four-phonon processes, after a fit of force constants to given forces (18 atoms, 405 three-phonon q-points): 3.1 min on 16 vCPUs (Intel Xeon).", "Together these used 59 vCPU-hours."]}}